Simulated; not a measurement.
{"formula": "Ti3TaC4", "space_group": "Cmmm", "property": "vacancy", "of": {"defect": "C vacancy", "site": ["C", "4i", 0, 0.249, 0], "charge": 0}, "method": {"name": "r²SCAN supercell, relaxed in a fixed cell", "program": "dft", "known_error": "In 25 pure metals the vacancy's energy was 0.3 eV from the measured one on average and up to 1.1 eV off; no alloy or metallic compound was checked, and of magnetic compounds only two oxides, whose O vacancies were 0.3 and 0.9 eV too high."}, "notes": ["It is in a supercell of 72 atoms that repeats every 9.3 Å.", "In the compound the chemical potential of C is at most its element's, and wherever it is lower, the vacancy costs less by as much.", "An element's sites are numbered in the order in which the structure lists them.", "The values leave out spin–orbit coupling."], "structure": {"cell": {"a": 6.172, "b": 8.722, "c": 3.09}, "sites": [["Ti", "2a", 0, 0, 0], ["Ti", "4f", 0.25, 0.25, 0.5], ["Ta", "2b", 0.5, 0, 0], ["C", "4h", 0.2478, 0, 0.5], ["C", "4i", 0, 0.249, 0]], "relaxed_in": "r²SCAN", "starting_structure": "a calculated one from the Alexandria database"}, "values": {"formation_energy_with_its_atom_put_in_its_element_eV": 0.66, "the_same_with_no_atom_moved_eV": 1.5, "element_as": "graphite (space group P6_3/mmc)", "change_of_net_moment_muB": 0.0}, "ground_state": {"method": "r²SCAN", "program": "dft", "energy_above_hull_meV_per_atom": 3, "magnetic_order": "none"}, "notes_on_the_results": {"notes": ["Of the sites that DFT relaxed, the cheapest is C2.", "Relaxing moves the nearest atoms: 5 Ti by 0.12 Å outwards; 1 Ta by 0.12 Å outwards.", "A learned potential (PET-OMat) gave DFT its first guesses, and found no other low minimum by pushing the atoms around this vacancy. Also relaxed: C1, 0.09 eV higher (its largest move is Ti's 0.11 Å)."]}, "run_times": {"this_property": ["The learned potential PET-OMat, relaxations of a supercell with a vacancy (71 atoms, 2 defect positions): 29 s on 16 vCPUs (AMD EPYC).", "r²SCAN relaxation in a fixed cell, 3 runs (3×3×3 k-mesh, 4 steps): from 55 s to 70 s (both of those: 71 atoms) on 16 vCPUs (AMD EPYC), summing to 3.0 min.", "r²SCAN single point, 9 runs: from 26 s (8 atoms, 2,205 k-points) to 5.0 min (71 atoms, 245 k-points) on 16 vCPUs (AMD EPYC), summing to 17 min.", "r²SCAN single point (8 atoms, 243 k-points): 16 s on 4 vCPUs (AMD EPYC).", "Together these used 5.6 vCPU-hours.", "Its runs, timed or not, include those on the perfect crystal, but not any shared ones behind its element's energy."]}}